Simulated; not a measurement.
{"formula": "CsF", "space_group": "Fm-3m", "property": "electronic permittivity and Born charges", "method": {"name": "HSE06 perturbation theory, with the ions held, on the structure from r²SCAN", "program": "dft", "known_error": "In our tests of HSE06 on 19 crystals without moments, the electronic permittivity was typically 2% from the measured one, and at worst 35% too low."}, "notes": ["The indices and the reflectance, at normal incidence, hold well below the gap and above the vibrations, and the polarisability is by Clausius and Mossotti's relation.", "The structure's stability wasn't tested in HSE06.", "The remaining notes are on the crystal's structure and ground state.", "The gap of a halide in r²SCAN is typically 25 to 35% too narrow, by our tests."], "values": {"electronic_permittivity": 2.22, "refractive_index": 1.49, "principal_refractive_indices": [1.49, 1.49, 1.49], "birefringence": 0.0, "reflectance_below_the_gap": 0.039, "electronic_polarisability_Å3_per_formula_unit": 3.75, "electronic_permittivity_tensor": [[2.22, 0, 0], [0, 2.22, 0], [0, 0, 2.22]], "born_charges_e": [{"site": "Cs", "mean": 1.31}, {"site": "F", "mean": -1.31}]}, "measured": ["The measured electronic permittivity is 2.16 (quoted by Li, Journal of Physical and Chemical Reference Data, 1976).", "The measured refractive index is 1.478, for light of 589 nm, by the immersion method (quoted by Li, Journal of Physical and Chemical Reference Data, 1976).", "An index that is measured with visible or near-infrared light lies above its long-wavelength limit, and the more so the nearer the light is to the gap.", "Measured: electronic permittivity 2.16.", "Measured: electronic permittivity 2.17 (square of refractive index, labelled sodium D line).", "Measured: refractive index 1.48 (at 390 nm).", "Measured: refractive index 1.506 (at 300 nm).", "Measured: refractive index 1.478 (cubic, at 589 nm, 298 K)."], "structure": {"cell": {"a": 6.012}, "sites": [["Cs", "4a", 0, 0, 0], ["F", "4b", 0.5, 0.5, 0.5]], "relaxed_in": "r²SCAN", "starting_structure": "a measured one from the Crystallography Open Database"}, "ground_state": {"method": "r²SCAN", "program": "dft", "energy_above_hull_meV_per_atom": 0, "magnetic_order": "none"}, "run_times": {"this_property": ["HSE06 single point (2 atoms, 4×4×4 k-mesh): 4 s on 16 vCPUs (Intel Xeon).", "HSE06 DFPT permittivity and Born charges with their ground state (2 atoms, 4×4×4 k-mesh, further k-points of its own for the field's response): 7 s on 16 vCPUs (AMD EPYC).", "Together these used 2.9 vCPU-minutes."]}}